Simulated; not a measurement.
{"formula": "BaGeMoO6", "space_group": "P312", "property": "phonon spectrum", "method": {"name": "harmonic phonons by finite displacements in r²SCAN", "program": "Our DFT code for the forces and phonopy 4.13 for the interpolation, with our own scripts for the force constants and sums", "known_error": "In our tests of r²SCAN, 11 of 136 crystals with a measured structure had an imaginary mode, and in 7 crystals whose lowest mode was at 20i to 73i cm⁻¹, VASP's lay within 9 cm⁻¹ of it."}, "notes": ["The force constants are from frozen waves at 4 distinct wavevectors, on a superlattice that is at least 10 Å across.", "The LO–TO splitting is from Born charges and ε∞ found by perturbation theory in our DFT code with r²SCAN.", "The zone's boundary is listed only where a wave doubles the cell.", "The dispersion's lines are in the reciprocal axes of the conventional cell, and run from Γ up to the wave that doubles the primitive cell. A point with * is interpolated, which is least sure for the lowest branches, and can make a real mode imaginary. At ζ = 0 the longitudinal modes have their shift for that direction.", "A negative frequency is an imaginary one.", "The remaining notes are on the crystal's structure and ground state.", "The gap in r²SCAN is typically 20 to 30% too narrow, by our tests."], "caution": "Some of these results are doubtful; see the notes after them.", "structure": {"cell": {"a": 5.135, "c": 5.71}, "sites": [["Ba", "1a", 0, 0, 0], ["Ge", "1d", "1/3", "2/3", 0.5], ["Mo", "1f", "2/3", "1/3", 0.5], ["O", "6l", 0.003, 0.3997, 0.3106]], "relaxed_in": "r²SCAN", "starting_structure": "a calculated one from the Alexandria database"}, "values": {"has_imaginary_modes": true, "most_imaginary_frequency_cm-1": -50, "most_imaginary_at": "Γ", "highest_frequency_cm-1": 776, "optical_frequencies_at_gamma_cm-1": [-50, 90, 90, 121, 173, 173, 240, 260, 269, 269, 320, 320, 442, 442, 471, 471, 517, 549, 549, 638, 659, 664, 664, 776], "frequencies_at_zone_boundary_cm-1": {"L": [-30, 50, 77, 97, 107, 133, 160, 182, 220, 241, 253, 269, 294, 335, 356, 444, 448, 481, 512, 529, 565, 618, 635, 641, 681, 709, 770], "M": [34, 39, 72, 85, 113, 130, 175, 177, 224, 232, 254, 276, 292, 331, 351, 444, 447, 464, 503, 549, 561, 620, 629, 646, 664, 738, 772], "A": [60, 60, 72, 72, 78, 98, 144, 160, 160, 247, 247, 273, 273, 320, 320, 448, 448, 482, 482, 547, 552, 552, 654, 654, 659, 730, 775]}, "dispersion_cm-1": {"(ζ, 0, 0)": {"ζ = 0": [-50, 0, 0, 0, 90, 102, 121, 173, 173, 240, 260, 269, 302, 320, 353, 442, 450, 471, 517, 539, 549, 636, 638, 659, 664, 735, 776], "ζ = 1/4*": [-35, 25, 64, 81, 92, 118, 131, 173, 186, 246, 261, 286, 296, 322, 350, 440, 449, 469, 510, 547, 549, 629, 633, 653, 665, 737, 774], "ζ = 1/2": [34, 39, 72, 85, 113, 130, 175, 177, 224, 232, 254, 276, 292, 331, 351, 444, 447, 464, 503, 549, 561, 620, 629, 646, 664, 738, 772]}, "(ζ, ζ, 0)": {"ζ = 0": [-50, 0, 0, 0, 90, 102, 121, 173, 173, 240, 260, 269, 302, 320, 353, 442, 450, 471, 517, 539, 549, 636, 638, 659, 664, 735, 776], "ζ = 1/3*": [59, 59, 93, 104, 111, 138, 174, 188, 213, 216, 262, 284, 297, 319, 351, 441, 454, 477, 492, 534, 571, 616, 628, 643, 681, 729, 769], "ζ = 1/2": [34, 39, 72, 85, 113, 130, 175, 177, 224, 232, 254, 276, 292, 331, 351, 444, 447, 464, 503, 549, 561, 620, 629, 646, 664, 738, 772]}, "(0, 0, ζ)": {"ζ = 0": [0, 0, 0, 74, 90, 90, 150, 173, 173, 248, 260, 269, 269, 320, 320, 442, 442, 471, 471, 546, 549, 549, 659, 664, 664, 729, 776], "ζ = 1/4*": [35, 37, 64, 76, 84, 85, 149, 166, 167, 245, 256, 271, 271, 320, 320, 445, 446, 475, 478, 547, 549, 551, 659, 659, 659, 729, 776], "ζ = 1/2": [60, 60, 72, 72, 78, 98, 144, 160, 160, 247, 247, 273, 273, 320, 320, 448, 448, 482, 482, 547, 552, 552, 654, 654, 659, 730, 775]}}, "density_of_states": {"bin_width_cm-1": 40, "percent_of_modes": [2, 8, 9, 4, 8, 2, 9, 6, 6, 0, 0, 10, 5, 6, 2, 6, 7, 3, 2, 4], "percent_imaginary": 1.7}, "mean_frequency_cm-1": null, "zero_point_energy_meV_per_atom": null, "vibrational_entropy_J_per_K_mol_atoms": null, "isochoric_heat_capacity_J_per_K_mol_atoms": null}, "ground_state": {"method": "r²SCAN", "program": "our DFT code", "energy_above_hull_meV_per_atom": 130, "magnetic_order": "none"}, "notes_on_the_results": {"notes": ["There are imaginary modes at 2 of the 4 wavevectors that were calculated. The lowest calculated mode is 50i cm⁻¹ at Γ. It has 49% of its kinetic energy on Ge, 25% on Mo, 14% on O and 12% on Ba, and moves the atoms mostly along c. Ge moves furthest. So the crystal would distort at 0 K, unless zero-point motion prevents it. Heat can make such a structure stable, which harmonic phonons can't show.", "The optical frequencies at Γ are without the shift of the longitudinal modes, which takes none above the highest.", "The sums over the modes don't count as values, since they need every mode to be real. With every imaginary mode, which is 1.7% of all, taken as a real one of the same size, the sums over the zone give a mean frequency of 362 cm⁻¹, a zero-point energy of 67.3 meV per atom, and at 298 K an entropy of 22.2 and a heat capacity of 18.7 J/(K·mol of atoms). The lowest gap in the spectrum runs from 356 to 439 cm⁻¹."]}, "run_times": {"this_property": ["Our DFT code, r²SCAN single point, 13 runs (9 atoms, 192 k-points): 9 to 27 s each on 4 vCPUs, summing to 3.7 min.", "Our DFT code, r²SCAN single point, 34 runs (18 atoms, 96 k-points): 6 to 25 s each on 16 vCPUs, summing to 6.3 min.", "Our DFT code, r²SCAN DFPT permittivity and Born charges with their ground state (9 atoms, 150 k-points, further k-points of its own for the field's response): 7 s on 16 vCPUs (AMD EPYC).", "phonopy, phonon spectrum and thermal properties from given force constants (9 atoms): 3 s on 4 vCPUs (Intel Xeon).", "phonopy, phonon density of states from given force constants (9 atoms): 2 s on 4 vCPUs (Intel Xeon).", "phonopy, phonon dispersion from given force constants (9 atoms): 1 s on 4 vCPUs (Intel Xeon).", "Together these used 2.0 vCPU-hours."]}}